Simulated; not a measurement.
{"subject": "A step of wet etching: the Si–Si bond of Si(OH)₃–Si(GeH₃)₃, attacked in water by HF, with 3 further water molecules", "context": "The cluster is a free molecule that stands for one site of SiGe, with no lattice to hold it. The etchant is met in dilute HF. Clusters and etchants are crossed systematically, so this needn't be a workable etch, and one step's rate isn't a film's etch rate.", "cluster_smiles": "O[Si:1](O)(O)[Si:2]([GeH3])([GeH3])[GeH3]", "etchant_smiles": "[FH:3]", "numbered_atoms": "1 is the centre, 2 leaves it, and 3 or an atom like it attacks. Protons on N, O, S and halogens are free to move, so the names are of the starting forms.", "total_charge": 0, "method": {"search": "A learned potential (OrbMol-v2), with a correction for the solvent that we fitted to DFT, searched at random for the complexes, intermediates and saddles, with protons passing directly or by way of the other molecules. It kept only paths on which the named etchant breaks the named bond, though a water may bind the centre too, and which leave the cluster's other bonds whole. So an attack by another of the molecules, on another bond or on a capping group may be faster. Most of that search ran on a quicker network that we taught to copy the potential, which then refined the lowest. All structures are closed shells, so no path by way of radicals, or of the solid's own electrons and holes, was searched.", "structures_and_vibrations": "B3LYP-D4 in PySCF, in a C-PCM continuum of water with SMD's radii (but at least 2 Å for metals), then converged the lowest candidates, followed each saddle downhill to both its ends by relaxations in short steps, and gave the vibrations, by differences of its forces. Its basis is def2-SVP on H to F, and def2-TZVP on heavier atoms without the main groups' f functions, with diffuse functions on N, chalcogens and halogens. Every structure, vibration and energy here is from DFT or beyond. ", "energies": "Final energies are single points by PySCF, in the def2-TZVPD basis with density fitting, in SMD's continuum of water at 25 °C, with SMD18's radii for Br and I and at least 2 Å for each metal. Elements past Kr have def2's scalar-relativistic core potentials, and there is no other relativity, no spin–orbit coupling and no counterpoise correction. The second continuum is C-PCM, with 1.2 times the van der Waals radii (1.32 Å for H, and at least 2.4 Å for metals) and no surface tensions. The values in a vacuum are on the same structures. There most ions with two or more negative charges don't bind their last electrons, which only the basis holds in. CCSD(T) is a composite estimate of its basis limit in a vacuum, with ωB97M-V's solvation energy added: Hartree–Fock in quadruple zeta, MP2's correlation extrapolated from triple and quadruple zeta (both by PySCF), and Psi4's DLPNO-CCSD(T) less its local MP2 in triple zeta, with its normal cut-offs, but for a tight one on pairs and looser ones on triples. The bases are jun-cc-pV(n+d)Z for H, B to F and Al to Cl, cc-pwCVnZ for the d block, and aug-cc-pwCVnZ less its highest diffuse shell for the heavier p block, with core potentials from Cu on. The d block's outer cores and the heavier p block's d shells are correlated, and other cores are frozen. On 14 small reactions of ours, the local approximation was 0.014 eV (0.6% of their mean size) from canonical CCSD(T) on average, and at most 0.04 eV (3%), and bound every complex a little too weakly.", "charges_and_bond_orders": "Charges, Wiberg's bond orders (both in intrinsic atomic orbitals) and frontier levels are ωB97M-V's in SMD. Atoms are numbered by their lines in that point's own structure, and angles are in degrees.", "free_energies": "A free energy adds to each method's energy the zero-point and thermal terms of a rigid rotor and harmonic oscillator, with Grimme's free-rotor entropy for soft modes, at 1 mol/L. Each state is the lowest arrangement that was found for it, with no symmetry number or entropy of conformers, so values are for one bond. Changes of conformer and of hydrogen bonds, the moves of protons away from an intermediate's centre or within the reactants' and products' complexes, and a metal's uptake of water are all taken to be fast.", "barriers_and_rates": "The barrier is the largest rise in free energy along the path, from the separate reactants, their complex, or any intermediate that is reached before that rise's top. B3LYP-D4, with estimated thermal terms, judges which minima off the path are so reached. But where such a minimum seemed deep enough to raise the barrier, and its way in lay within about 30 kJ/mol of that top, ωB97M-V at 25 °C settles it for all methods. Every method's barrier is along the path that is lowest by ωB97M-V, which needn't be its own lowest. Rates are Eyring's, with no tunnelling or recrossing. The continuum is that of pure water at 25 °C at every temperature, which is a rough stand-in for a hot or concentrated bath, and its own entropy is counted in the energy. Bringing molecules together costs a gas's entropy here, so a barrier from the separate reactants probably grows too fast with temperature, by roughly 15 kJ/mol in 100 K, and these rates give no reliable activation energy."}, "known_errors": "These calculations missed their check against measurements, in every method. On 31 measured rates of molecules in water, ωB97M-V's barriers are 13 kJ/mol (17%) off on average, which is over a hundredfold in rate. It orders 49 of 53 clearly different pairs of molecules' rates rightly, but its differences are about as far off as the measured ones are large. Against 19 etch rates of Si, Ge and their compounds, each taken as one site's barrier, it's 27 kJ/mol (30%) off, and orders only 16 of 21 clear pairs rightly, so it doesn't predict selectivities. Its 22 activation energies are 30 kJ/mol (51%) too low on average. No molecule tested an oxidation, fluoride's attack on Si, or any bond of Si or Ge but Si–O, and nothing tested HfO₂, ZrO₂, a low-k film or any III–V compound but AlN. For Si–Si and Si–H bonds, ωB97M-V's barriers are 4 kJ/mol (5%) off on average against five etch rates of silicon, in baths with no oxidant. In our own tests, three new searches in place of the one, with an earlier and less thorough way of following them up, moved 102 barriers by 4 kJ/mol (6%) on average, 13 of them by over 10, and by at most 26. Converging and vibrating the structures again in a triple-zeta basis on every atom moved 21 smaller cases' barriers by 1.2 kJ/mol (1.4%) on average, and by at most 4. The forces leave out the grid's response. Adding it, on a finer grid, moved 34 structures' free energies by 0.3 kJ/mol on average (0.4% of a typical barrier), and by at most 3.", "separate_reactants": {"about": "The zero of every level is the cluster alone at 1 mol/L, and the etchant together with its waters at 1 mol/L, each in the continuum.", "cluster": {"centre": "Si2", "centre's_charge": 1.58, "centre's_neighbours": [{"atoms": "Si2–Si5", "group": "Si(Ge)(Ge)(Ge), which leaves", "length_ang": 2.329, "bond_order": 0.88, "charge": -0.16}, {"atoms": "Si2–O1", "group": "OH", "length_ang": 1.65, "bond_order": 0.76, "charge": -0.91, "hydrogen_bonds_accepted": 0, "angle_from_the_leaving_atom": 106}, {"atoms": "Si2–O3", "group": "OH", "length_ang": 1.651, "bond_order": 0.74, "charge": -0.91, "hydrogen_bonds_accepted": 0, "angle_from_the_leaving_atom": 114}, {"atoms": "Si2–O4", "group": "OH", "length_ang": 1.651, "bond_order": 0.74, "charge": -0.91, "hydrogen_bonds_accepted": 0, "angle_from_the_leaving_atom": 113}], "highest_filled_eV": -9.488, "lowest_empty_eV": 0.775}, "etchant_with_its_waters": {"molecules": "HF + 3 H₂O", "highest_filled_eV": -11.694}}, "mechanism": "associative: the centre takes a new group, and the bond breaks afterwards", "lowest_path_found": [{"point": "the reactants' complex", "molecules": "Ge₃Si₂H₁₂O₃ + HF + 3 H₂O", "free_energy_at_25_C_kJ_per_mol": {"ωB97M-V": 16.6, "PBE0-D3(BJ)": 11.6, "r²SCAN-D4": 9.2, "LC-ωPBE-D3(BJ)": 15.6, "ωB97M-V in C-PCM": 28.0}, "energy_without_thermal_terms_by_ωB97M-V_kJ_per_mol": -42.4, "centre": "Si2", "centre's_charge": 1.57, "centre's_neighbours": [{"atoms": "Si2–Si5", "group": "Si(Ge)(Ge)(Ge), which leaves", "length_ang": 2.333, "bond_order": 0.89, "charge": -0.14}, {"atoms": "Si2–O1", "group": "OH", "length_ang": 1.65, "bond_order": 0.76, "charge": -0.91, "hydrogen_bonds_accepted": 0, "angle_from_the_leaving_atom": 105}, {"atoms": "Si2–O3", "group": "OH", "length_ang": 1.652, "bond_order": 0.74, "charge": -0.9, "hydrogen_bonds_accepted": 1, "angle_from_the_leaving_atom": 110}, {"atoms": "Si2–O4", "group": "OH", "length_ang": 1.647, "bond_order": 0.76, "charge": -0.93, "hydrogen_bonds_accepted": 0, "angle_from_the_leaving_atom": 114}]}, {"point": "saddle 1", "what": "Between the two ends of its descents, Si2–F9 forms and H25 moves from F9 to O10.", "unstable_mode_per_cm": "155i", "that_mode_mostly_changes": ["Si2–F9", "F9–H25"], "free_energy_at_25_C_kJ_per_mol": {"ωB97M-V": 51.6, "PBE0-D3(BJ)": 54.0, "r²SCAN-D4": 48.5, "LC-ωPBE-D3(BJ)": 55.2, "ωB97M-V in C-PCM": 66.4}, "energy_without_thermal_terms_by_ωB97M-V_kJ_per_mol": -14.5, "centre": "Si2", "centre's_charge": 1.58, "centre's_neighbours": [{"atoms": "Si2–Si5", "group": "Si(Ge)(Ge)(Ge), which leaves", "length_ang": 2.337, "bond_order": 0.86, "charge": -0.12}, {"atoms": "Si2–O1", "group": "OH", "length_ang": 1.663, "bond_order": 0.73, "charge": -0.91, "hydrogen_bonds_accepted": 0, "angle_from_the_leaving_atom": 118}, {"atoms": "Si2–O3", "group": "OH", "length_ang": 1.696, "bond_order": 0.66, "charge": -0.94, "hydrogen_bonds_accepted": 0, "angle_from_the_leaving_atom": 103}, {"atoms": "Si2–O4", "group": "OH", "length_ang": 1.678, "bond_order": 0.69, "charge": -0.87, "hydrogen_bonds_accepted": 1, "angle_from_the_leaving_atom": 118}, {"atoms": "Si2–F9", "group": "F", "length_ang": 2.202, "bond_order": 0.2, "charge": -0.64, "hydrogen_bonds_accepted": 1, "angle_from_the_leaving_atom": 81}], "other_changing_bonds": [{"atoms": "F9–H25", "length_ang": 1.324, "bond_order": 0.26}, {"atoms": "O10–H25", "length_ang": 1.073, "bond_order": 0.57}], "other_imaginary_modes_counted_as_real_per_cm": ["24i"]}, {"point": "intermediate 1", "what": "an adduct", "molecules": "Ge₃Si₂H₁₂O₃F⁻ + H₃O⁺ + 2 H₂O", "free_energy_at_25_C_kJ_per_mol": {"ωB97M-V": 33.4, "PBE0-D3(BJ)": 35.0, "r²SCAN-D4": 29.3, "LC-ωPBE-D3(BJ)": 35.9, "ωB97M-V in C-PCM": 42.5}, "energy_without_thermal_terms_by_ωB97M-V_kJ_per_mol": -33.8, "centre": "Si2", "centre's_charge": 1.61, "centre's_neighbours": [{"atoms": "Si2–Si5", "group": "Si(Ge)(Ge)(Ge), which leaves", "length_ang": 2.356, "bond_order": 0.83, "charge": -0.14}, {"atoms": "Si2–O1", "group": "OH", "length_ang": 1.683, "bond_order": 0.71, "charge": -0.92, "hydrogen_bonds_accepted": 0, "angle_from_the_leaving_atom": 123}, {"atoms": "Si2–O3", "group": "OH", "length_ang": 1.794, "bond_order": 0.51, "charge": -0.85, "hydrogen_bonds_accepted": 1, "angle_from_the_leaving_atom": 92}, {"atoms": "Si2–O4", "group": "OH", "length_ang": 1.701, "bond_order": 0.66, "charge": -0.88, "hydrogen_bonds_accepted": 1, "angle_from_the_leaving_atom": 120}, {"atoms": "Si2–F9", "group": "F", "length_ang": 1.766, "bond_order": 0.45, "charge": -0.66, "hydrogen_bonds_accepted": 0, "angle_from_the_leaving_atom": 88}], "imaginary_modes_counted_as_real_per_cm": ["17i"]}, {"point": "saddle 2", "what": "Between the two ends of its descents, Si2–Si5 breaks.", "unstable_mode_per_cm": "44i", "that_mode_mostly_changes": ["Si2–Si5"], "free_energy_at_25_C_kJ_per_mol": {"ωB97M-V": 58.7, "PBE0-D3(BJ)": 57.9, "r²SCAN-D4": 54.3, "LC-ωPBE-D3(BJ)": 80.2, "ωB97M-V in C-PCM": 67.5}, "energy_without_thermal_terms_by_ωB97M-V_kJ_per_mol": -9.0, "centre": "Si2", "centre's_charge": 1.92, "centre's_neighbours": [{"atoms": "Si2–Si5", "group": "Si(Ge)(Ge)(Ge), which leaves", "length_ang": 3.151, "bond_order": 0.22, "charge": -0.4}, {"atoms": "Si2–O1", "group": "OH", "length_ang": 1.65, "bond_order": 0.72, "charge": -0.87, "hydrogen_bonds_accepted": 1, "angle_from_the_leaving_atom": 82}, {"atoms": "Si2–O3", "group": "OH", "length_ang": 1.634, "bond_order": 0.77, "charge": -0.89, "hydrogen_bonds_accepted": 0, "angle_from_the_leaving_atom": 83}, {"atoms": "Si2–O4", "group": "OH", "length_ang": 1.659, "bond_order": 0.7, "charge": -0.86, "hydrogen_bonds_accepted": 1, "angle_from_the_leaving_atom": 82}, {"atoms": "Si2–F9", "group": "F", "length_ang": 1.625, "bond_order": 0.58, "charge": -0.61, "hydrogen_bonds_accepted": 0, "angle_from_the_leaving_atom": 178}]}, {"point": "intermediate 2", "what": "an intermediate with the bond broken and a new group on the centre", "molecules": "SiH₃O₃F + Ge₃SiH₉⁻ + H₃O⁺ + 2 H₂O", "free_energy_at_25_C_kJ_per_mol": {"ωB97M-V": 38.7, "PBE0-D3(BJ)": 35.3, "r²SCAN-D4": 28.2, "LC-ωPBE-D3(BJ)": 59.1, "ωB97M-V in C-PCM": 46.4}, "energy_without_thermal_terms_by_ωB97M-V_kJ_per_mol": -25.1, "centre": "Si2", "centre's_charge": 2.02, "centre's_neighbours": [{"atoms": "Si2–Si5", "group": "Si(Ge)(Ge)(Ge), which leaves", "length_ang": 4.105, "bond_order": 0, "charge": -0.41}, {"atoms": "Si2–O1", "group": "OH", "length_ang": 1.621, "bond_order": 0.78, "charge": -0.9, "hydrogen_bonds_accepted": 0, "angle_from_the_leaving_atom": 81}, {"atoms": "Si2–O3", "group": "OH", "length_ang": 1.62, "bond_order": 0.77, "charge": -0.89, "hydrogen_bonds_accepted": 1, "angle_from_the_leaving_atom": 50}, {"atoms": "Si2–O4", "group": "OH", "length_ang": 1.634, "bond_order": 0.74, "charge": -0.88, "hydrogen_bonds_accepted": 1, "angle_from_the_leaving_atom": 93}, {"atoms": "Si2–F9", "group": "F", "length_ang": 1.602, "bond_order": 0.63, "charge": -0.58, "hydrogen_bonds_accepted": 0, "angle_from_the_leaving_atom": 152}]}, {"point": "saddle 3", "what": "Between the two ends of its descents, H14 moves from O3 to Si5, H26 moves from O10 to O11 and H29 moves from O11 to O3.", "unstable_mode_per_cm": "979i", "that_mode_mostly_changes": ["O3–H14", "Si5–H14"], "free_energy_at_25_C_kJ_per_mol": {"ωB97M-V": 49.9, "PBE0-D3(BJ)": 40.6, "r²SCAN-D4": 28.0, "LC-ωPBE-D3(BJ)": 65.3, "ωB97M-V in C-PCM": 61.5}, "energy_without_thermal_terms_by_ωB97M-V_kJ_per_mol": -3.1, "centre": "Si2", "centre's_charge": 1.99, "centre's_neighbours": [{"atoms": "Si2–Si5", "group": "Si(Ge)(Ge)(Ge), which leaves", "length_ang": 3.995, "bond_order": 0, "charge": -0.22}, {"atoms": "Si2–O1", "group": "OH", "length_ang": 1.634, "bond_order": 0.75, "charge": -0.91, "hydrogen_bonds_accepted": 0, "angle_from_the_leaving_atom": 79}, {"atoms": "Si2–O3", "group": "OH", "length_ang": 1.594, "bond_order": 0.87, "charge": -0.98, "hydrogen_bonds_accepted": 1, "angle_from_the_leaving_atom": 45}, {"atoms": "Si2–O4", "group": "OH", "length_ang": 1.648, "bond_order": 0.71, "charge": -0.89, "hydrogen_bonds_accepted": 1, "angle_from_the_leaving_atom": 103}, {"atoms": "Si2–F9", "group": "F", "length_ang": 1.613, "bond_order": 0.62, "charge": -0.59, "hydrogen_bonds_accepted": 0, "angle_from_the_leaving_atom": 147}], "other_changing_bonds": [{"atoms": "O3–H14", "length_ang": 1.245, "bond_order": 0.38}, {"atoms": "Si5–H14", "length_ang": 1.836, "bond_order": 0.53}, {"atoms": "O10–H26", "length_ang": 1.066, "bond_order": 0.58}, {"atoms": "O11–H26", "length_ang": 1.425, "bond_order": 0.25}]}, {"point": "the products' complex", "molecules": "SiH₃O₃F + Ge₃SiH₁₀ + 3 H₂O", "free_energy_at_25_C_kJ_per_mol": {"ωB97M-V": -101.9, "PBE0-D3(BJ)": -83.2, "r²SCAN-D4": -94.4, "LC-ωPBE-D3(BJ)": -86.8, "ωB97M-V in C-PCM": -86.8}, "energy_without_thermal_terms_by_ωB97M-V_kJ_per_mol": -161.0, "centre": "Si2", "centre's_charge": 1.99, "centre's_neighbours": [{"atoms": "Si2–Si5", "group": "SiH(Ge)(Ge)(Ge), which leaves", "length_ang": 4.35, "bond_order": 0, "charge": 0.13}, {"atoms": "Si2–O1", "group": "OH", "length_ang": 1.631, "bond_order": 0.75, "charge": -0.91, "hydrogen_bonds_accepted": 0}, {"atoms": "Si2–O3", "group": "OH", "length_ang": 1.614, "bond_order": 0.8, "charge": -0.94, "hydrogen_bonds_accepted": 0}, {"atoms": "Si2–O4", "group": "OH", "length_ang": 1.616, "bond_order": 0.79, "charge": -0.94, "hydrogen_bonds_accepted": 0}, {"atoms": "Si2–F9", "group": "F", "length_ang": 1.616, "bond_order": 0.6, "charge": -0.6, "hydrogen_bonds_accepted": 0}], "imaginary_modes_counted_as_real_per_cm": ["22i"]}], "barrier": {"at_25_C_kJ_per_mol": {"ωB97M-V": 58.7, "PBE0-D3(BJ)": 57.9, "r²SCAN-D4": 54.3, "LC-ωPBE-D3(BJ)": 80.2, "ωB97M-V in C-PCM": 67.5}, "range_over_the_methods_kJ_per_mol": 25.9, "that_range_as_percent_of_ωB97M-V's_barrier": 44, "by_ωB97M-V_it_runs": "from the separate reactants to saddle 2", "its_parts_by_ωB97M-V_kJ_per_mol": {"energy_in_a_vacuum": 5.6, "the_continuum": -14.7, "zero_point_energy": 12.0, "thermal_enthalpy": -2.7, "minus_T_times_entropy": 58.3}, "the_same_rise_by_the_structures'_B3LYP-D4_kJ_per_mol": 80.0}, "rates": [{"celsius": 25, "barrier_by_ωB97M-V_kJ_per_mol": 58.7, "log10_of_the_rate_per_second_with_1_mol_per_L_of_etchant": {"ωB97M-V": 2.5, "PBE0-D3(BJ)": 2.6, "r²SCAN-D4": 3.3, "LC-ωPBE-D3(BJ)": -1.3, "ωB97M-V in C-PCM": 1.0}, "log10_of_the_dilute_rate_constant_from_the_separate_reactants_by_ωB97M-V_L_per_mol_s": 2.5}, {"celsius": 80, "barrier_by_ωB97M-V_kJ_per_mol": 69.7, "log10_of_the_rate_per_second_with_1_mol_per_L_of_etchant": {"ωB97M-V": 2.6, "PBE0-D3(BJ)": 2.7, "r²SCAN-D4": 3.2, "LC-ωPBE-D3(BJ)": -0.6, "ωB97M-V in C-PCM": 1.2}}], "another_path": {"mechanism": "associative: the centre takes a new group, and the bond breaks afterwards", "points": ["the reactants' complex", {"point": "saddle 4", "what": "Between the two ends of its descents, Si2–F9 forms, H25 moves from F9 to O10, H26 moves from O10 to O11 and H28 moves from O11 to O4.", "unstable_mode_per_cm": "356i", "that_mode_mostly_changes": ["O11–H26", "O10–H26"], "free_energy_at_25_C_kJ_per_mol": {"ωB97M-V": 56.9, "PBE0-D3(BJ)": 59.1, "r²SCAN-D4": 49.8, "LC-ωPBE-D3(BJ)": 59.4, "ωB97M-V in C-PCM": 77.2}, "energy_without_thermal_terms_by_ωB97M-V_kJ_per_mol": -4.3, "centre": "Si2", "centre's_charge": 1.6, "centre's_neighbours": [{"atoms": "Si2–Si5", "group": "Si(Ge)(Ge)(Ge), which leaves", "length_ang": 2.359, "bond_order": 0.83, "charge": -0.15}, {"atoms": "Si2–O1", "group": "OH", "length_ang": 1.677, "bond_order": 0.72, "charge": -0.92, "hydrogen_bonds_accepted": 0, "angle_from_the_leaving_atom": 122}, {"atoms": "Si2–O3", "group": "OH", "length_ang": 1.735, "bond_order": 0.6, "charge": -0.95, "hydrogen_bonds_accepted": 0, "angle_from_the_leaving_atom": 96}, {"atoms": "Si2–O4", "group": "OH", "length_ang": 1.692, "bond_order": 0.67, "charge": -0.87, "hydrogen_bonds_accepted": 1, "angle_from_the_leaving_atom": 118}, {"atoms": "Si2–F9", "group": "F", "length_ang": 1.894, "bond_order": 0.35, "charge": -0.62, "hydrogen_bonds_accepted": 1, "angle_from_the_leaving_atom": 86}], "other_changing_bonds": [{"atoms": "O4–H28", "length_ang": 1.584, "bond_order": 0.16}, {"atoms": "F9–H25", "length_ang": 1.509, "bond_order": 0.15}, {"atoms": "O10–H26", "length_ang": 1.158, "bond_order": 0.47}, {"atoms": "O11–H26", "length_ang": 1.269, "bond_order": 0.37}]}, {"point": "intermediate 3", "what": "an adduct", "molecules": "Ge₃Si₂H₁₃O₃F + 3 H₂O", "free_energy_at_25_C_kJ_per_mol": {"ωB97M-V": 15.8, "PBE0-D3(BJ)": 21.6, "r²SCAN-D4": 17.4, "LC-ωPBE-D3(BJ)": 19.6, "ωB97M-V in C-PCM": 27.9}, "energy_without_thermal_terms_by_ωB97M-V_kJ_per_mol": -57.2, "centre": "Si2", "centre's_charge": 1.6, "centre's_neighbours": [{"atoms": "Si2–Si5", "group": "Si(Ge)(Ge)(Ge), which leaves", "length_ang": 2.35, "bond_order": 0.85, "charge": -0.15}, {"atoms": "Si2–O1", "group": "OH₂", "length_ang": 1.909, "bond_order": 0.39, "charge": -0.73, "hydrogen_bonds_accepted": 0, "angle_from_the_leaving_atom": 94}, {"atoms": "Si2–O3", "group": "OH", "length_ang": 1.671, "bond_order": 0.73, "charge": -0.91, "hydrogen_bonds_accepted": 0, "angle_from_the_leaving_atom": 120}, {"atoms": "Si2–O4", "group": "OH", "length_ang": 1.685, "bond_order": 0.69, "charge": -0.88, "hydrogen_bonds_accepted": 1, "angle_from_the_leaving_atom": 119}, {"atoms": "Si2–F9", "group": "F", "length_ang": 1.728, "bond_order": 0.49, "charge": -0.65, "hydrogen_bonds_accepted": 0, "angle_from_the_leaving_atom": 92}]}, {"point": "saddle 5", "what": "Between the two ends of its descents, Si2–Si5 breaks and H26 moves from O4 to O10.", "unstable_mode_per_cm": "48i", "that_mode_mostly_changes": ["Si2–Si5"], "free_energy_at_25_C_kJ_per_mol": {"ωB97M-V": 61.1, "PBE0-D3(BJ)": 61.5, "r²SCAN-D4": 56.0, "LC-ωPBE-D3(BJ)": 82.3, "ωB97M-V in C-PCM": 70.1}, "energy_without_thermal_terms_by_ωB97M-V_kJ_per_mol": -1.1, "centre": "Si2", "centre's_charge": 1.9, "centre's_neighbours": [{"atoms": "Si2–Si5", "group": "Si(Ge)(Ge)(Ge), which leaves", "length_ang": 3.091, "bond_order": 0.26, "charge": -0.39}, {"atoms": "Si2–O1", "group": "OH", "length_ang": 1.645, "bond_order": 0.75, "charge": -0.9, "hydrogen_bonds_accepted": 0, "angle_from_the_leaving_atom": 83}, {"atoms": "Si2–O3", "group": "OH", "length_ang": 1.645, "bond_order": 0.75, "charge": -0.9, "hydrogen_bonds_accepted": 0, "angle_from_the_leaving_atom": 82}, {"atoms": "Si2–O4", "group": "OH", "length_ang": 1.648, "bond_order": 0.7, "charge": -0.86, "hydrogen_bonds_accepted": 1, "angle_from_the_leaving_atom": 86}, {"atoms": "Si2–F9", "group": "F", "length_ang": 1.637, "bond_order": 0.56, "charge": -0.62, "hydrogen_bonds_accepted": 0, "angle_from_the_leaving_atom": 178}], "other_changing_bonds": [{"atoms": "O4–H26", "length_ang": 1.517, "bond_order": 0.18}, {"atoms": "O10–H26", "length_ang": 1.032, "bond_order": 0.64}], "other_imaginary_modes_counted_as_real_per_cm": ["18i"]}, "intermediate 2", "saddle 3", "the products' complex"], "barrier_at_25_C_kJ_per_mol": {"ωB97M-V": 61.1, "PBE0-D3(BJ)": 61.5, "r²SCAN-D4": 56.0, "LC-ωPBE-D3(BJ)": 82.3, "ωB97M-V in C-PCM": 77.2}}, "net_reaction": {"about": "That bond's reaction with the neutral reagent, between separate molecules in the continuum with no explicit water, each at 1 mol/L but for water, which is pure. Against eight measured equilibria, ωB97M-V's net reactions are 28 kJ/mol (109%) too favourable for the four in which HF replaces a borate's OH, and 6 (47%) off on average for the rest. Against the NBS tables (Wagman et al., J. Phys. Chem. Ref. Data 11, Suppl. 2, 1982), ωB97M-V in SMD hydrates a lone HF 14 kJ/mol (43%) too weakly, and a water 4 kJ/mol (16%) too strongly, which by itself makes the side with HF too high.", "smiles": "F + O[Si](O)(O)[Si]([GeH3])([GeH3])[GeH3] >> O[Si](O)(O)F + [GeH3][SiH]([GeH3])[GeH3]", "free_energy_at_25_C_kJ_per_mol": {"ωB97M-V": -148.9, "PBE0-D3(BJ)": -127.8, "r²SCAN-D4": -146.4, "LC-ωPBE-D3(BJ)": -131.8, "CCSD(T)": -147.7, "ωB97M-V in C-PCM": -151.0}, "energy_without_thermal_terms_by_ωB97M-V_kJ_per_mol": -133.2}, "starts_in_the_search": 9231, "series": ["Si(OH)₃ bound to a larger piece of Si or SiGe, in which what changes is the group that leaves", "Si(OH)₃–Si(GeH₃)₃ with each etchant"], "structures_ang": {"the separate cluster": ["O 0.685 -2.444 1.155", "Si 1.190 -0.873 1.111", "O 2.767 -0.754 0.640", "O 1.292 -0.220 2.624", "Si -0.295 0.252 -0.286", "Ge -2.520 -0.065 0.530", "Ge 0.277 2.573 -0.253", "Ge -0.091 -0.610 -2.506", "H 1.183 -3.085 1.688", "H 3.009 -1.100 -0.233", "H 0.480 -0.151 3.148", "H -2.921 -1.553 0.449", "H -2.626 0.385 2.003", "H -3.529 0.755 -0.300", "H 1.730 2.781 -0.730", "H 0.150 3.146 1.174", "H -0.656 3.377 -1.182", "H -1.044 0.130 -3.468", "H -0.436 -2.113 -2.544", "H 1.353 -0.431 -3.022"], "the reactants' complex": ["O 1.481 2.138 1.694", "Si 0.885 0.762 1.005", "O 1.941 0.115 -0.089", "O 0.645 -0.320 2.223", "Si -1.076 1.409 -0.080", "Ge -2.213 2.979 1.320", "Ge -2.499 -0.484 -0.433", "Ge -0.563 2.413 -2.187", "F 0.914 -2.911 1.509", "O 0.008 -3.306 -0.625", "O 3.387 -1.973 0.750", "O 0.918 -1.390 -2.147", "H 2.283 2.082 2.238", "H 2.573 -0.591 0.232", "H 0.665 -1.279 2.001", "H -1.382 4.268 1.491", "H -3.578 3.362 0.711", "H -2.465 2.380 2.721", "H -2.351 -1.514 0.706", "H -2.172 -1.193 -1.763", "H -3.976 -0.037 -0.486", "H 0.031 1.366 -3.153", "H -1.833 2.998 -2.839", "H 0.463 3.554 -2.022", "H 1.300 -0.770 -1.480", "H 0.312 -2.563 -1.245", "H 0.462 -3.098 0.498", "H 2.612 -2.449 1.118", "H 3.970 -1.812 1.509", "H -0.961 -3.254 -0.589", "H 0.219 -0.882 -2.588"], "saddle 1": ["O 2.683 0.798 1.855", "Si 1.509 1.249 0.766", "O 2.393 2.412 -0.095", "O 0.327 2.309 1.308", "Si 0.910 -0.282 -0.895", "Ge 2.468 -0.117 -2.709", "Ge 0.944 -2.551 -0.155", "Ge -1.209 0.284 -1.848", "F 0.357 -0.163 2.003", "O -2.022 -0.267 2.271", "O -2.389 2.113 1.346", "O -3.052 -2.160 0.774", "H 2.370 0.112 2.466", "H 3.242 2.124 -0.461", "H 0.525 3.230 1.075", "H 2.376 1.253 -3.418", "H 3.926 -0.283 -2.219", "H 2.213 -1.208 -3.774", "H -0.283 -2.937 0.698", "H 0.992 -3.524 -1.356", "H 2.201 -2.816 0.703", "H -1.510 -0.606 -3.076", "H -2.382 0.130 -0.860", "H -1.197 1.753 -2.329", "H -0.955 -0.260 2.149", "H -2.313 0.637 1.904", "H -2.416 -0.988 1.682", "H -1.410 2.237 1.264", "H -2.716 2.077 0.433", "H -2.330 -2.786 0.594", "H -3.252 -1.770 -0.093"], "intermediate 1": ["O 2.520 -2.060 -1.128", "Si 1.247 -1.510 -0.174", "O 0.288 -1.207 -1.659", "O 0.113 -2.661 0.356", "Si 1.038 0.738 0.500", "Ge 2.959 1.405 1.758", "Ge 0.831 2.320 -1.281", "Ge -0.806 0.963 2.008", "F 2.192 -1.807 1.289", "O -2.948 1.713 -1.247", "O -2.567 -2.304 0.337", "O -2.142 -0.745 -1.667", "H 3.283 -2.353 -0.608", "H 0.399 -1.891 -2.339", "H -1.596 -2.513 0.392", "H 3.003 2.936 1.981", "H 2.992 0.742 3.154", "H 4.268 1.016 1.033", "H -0.222 1.925 -2.339", "H 0.452 3.725 -0.756", "H 2.181 2.466 -2.024", "H -0.642 -0.010 3.198", "H -0.896 2.393 2.589", "H -2.168 0.649 1.352", "H 0.369 -3.064 1.200", "H -2.860 1.913 -0.300", "H -2.354 2.344 -1.685", "H -2.458 -1.323 -0.890", "H -3.000 -3.140 0.104", "H -2.401 0.216 -1.486", "H -1.075 -0.876 -1.668"], "saddle 2": ["O 2.077 -1.201 -0.380", "Si 1.736 -0.138 -1.595", "O 1.261 -0.695 -3.056", "O 1.240 1.373 -1.122", "Si -1.224 -0.861 -0.795", "Ge -1.598 -2.922 0.395", "Ge -2.272 0.645 0.764", "Ge -2.992 -1.030 -2.419", "F 3.270 0.257 -1.961", "O 3.364 0.042 1.794", "O 2.330 2.279 1.149", "O 0.388 2.733 2.747", "H 4.330 0.005 1.711", "H 0.336 -0.984 -3.109", "H 0.285 1.452 -0.956", "H -1.288 -4.168 -0.479", "H -3.038 -3.149 0.938", "H -0.668 -3.055 1.635", "H -2.270 2.119 0.271", "H -3.745 0.344 1.161", "H -1.503 0.684 2.121", "H -4.401 -1.392 -1.867", "H -2.689 -2.104 -3.501", "H -3.191 0.295 -3.208", "H 1.310 -1.662 -0.003", "H -0.339 2.110 2.562", "H 0.003 3.615 2.619", "H 2.800 1.414 1.472", "H 1.932 2.042 0.260", "H 1.543 2.474 1.787", "H 3.014 -0.522 1.067"], "intermediate 2": ["O 0.380 -3.214 0.348", "Si -1.030 -2.520 0.744", "O -1.625 -1.460 -0.328", "O -0.999 -1.811 2.216", "Si 0.782 0.697 -1.050", "Ge 1.609 2.834 -1.782", "Ge 1.716 -0.701 -2.771", "Ge 2.384 0.264 0.696", "F -2.082 -3.728 0.756", "O -1.835 1.781 0.627", "O -3.796 0.203 0.189", "O -0.888 0.900 2.801", "H 1.206 -2.712 0.451", "H -1.040 -0.696 -0.603", "H -1.470 1.470 1.555", "H 3.126 2.890 -2.121", "H 0.884 3.341 -3.059", "H 1.384 3.942 -0.717", "H 1.557 -2.212 -2.453", "H 3.232 -0.497 -3.055", "H 1.013 -0.495 -4.141", "H 2.109 1.107 1.976", "H 3.881 0.520 0.358", "H 2.344 -1.212 1.193", "H -4.341 0.421 -0.584", "H -2.681 1.217 0.440", "H -1.139 1.441 -0.027", "H -0.610 -2.287 2.968", "H -3.226 -0.548 -0.089", "H 0.055 1.136 2.825", "H -0.900 -0.071 2.635"], "saddle 3": ["O 0.131 -3.304 0.792", "Si -1.283 -2.493 0.914", "O -1.583 -1.439 -0.243", "O -1.419 -1.747 2.377", "Si 0.908 0.099 -1.195", "Ge 0.819 2.449 -1.686", "Ge 2.143 -0.771 -3.068", "Ge 2.556 -0.024 0.555", "F -2.367 -3.688 0.889", "O -1.872 2.232 1.065", "O -3.285 0.572 -0.138", "O -0.595 0.849 2.733", "H 0.965 -2.811 0.860", "H -0.608 -0.803 -0.686", "H -1.322 1.665 1.757", "H 2.194 3.138 -1.893", "H -0.017 2.759 -2.954", "H 0.140 3.264 -0.545", "H 2.491 -2.271 -2.880", "H 3.491 -0.054 -3.345", "H 1.338 -0.685 -4.391", "H 2.152 0.787 1.820", "H 3.979 0.475 0.192", "H 2.734 -1.485 1.057", "H -3.494 0.835 -1.048", "H -2.482 1.555 0.512", "H -1.228 2.629 0.444", "H -1.262 -2.263 3.183", "H -2.695 -0.236 -0.211", "H 0.351 0.854 2.506", "H -0.881 -0.091 2.628"], "the products' complex": ["O 3.288 0.350 -1.918", "Si 2.641 -1.101 -1.551", "O 2.597 -1.340 0.044", "O 1.239 -1.348 -2.316", "Si -0.317 1.278 0.575", "Ge -1.509 0.426 2.462", "Ge 1.745 2.265 1.269", "Ge -1.650 2.879 -0.596", "F 3.726 -2.106 -2.202", "O 0.602 -2.692 1.124", "O -3.096 -0.914 -0.961", "O -0.889 -2.487 -1.161", "H 2.893 1.147 -1.531", "H 1.850 -1.850 0.478", "H 0.193 -2.189 1.845", "H -1.776 1.548 3.486", "H -2.872 -0.171 2.047", "H -0.706 -0.686 3.173", "H 2.604 2.646 0.042", "H 2.567 1.303 2.150", "H 1.480 3.553 2.077", "H -2.076 4.026 0.344", "H -2.931 2.226 -1.161", "H -0.870 3.493 -1.778", "H 0.452 -1.778 -1.882", "H -3.249 -0.713 -0.024", "H -0.025 0.159 -0.352", "H -2.992 -0.043 -1.379", "H -1.694 -1.908 -1.109", "H -1.181 -3.315 -1.573", "H -0.046 -2.656 0.379"], "saddle 4": ["O -2.676 -1.306 0.894", "Si -1.433 -0.281 0.430", "O -1.732 0.717 1.818", "O -1.748 0.908 -0.731", "Si 0.822 -0.760 0.934", "Ge 1.248 -0.561 3.278", "Ge 1.548 -2.917 0.207", "Ge 2.261 0.824 -0.143", "F -1.204 -1.442 -1.049", "O 0.276 -0.978 -3.025", "O -0.306 1.358 -2.843", "O -2.523 3.396 0.138", "H -2.796 -2.048 0.283", "H -1.129 1.466 1.916", "H -2.045 1.776 -0.363", "H 1.049 0.892 3.769", "H 0.299 -1.457 4.107", "H 2.695 -0.971 3.640", "H 0.530 -4.019 0.583", "H 1.731 -2.962 -1.327", "H 2.903 -3.315 0.838", "H 3.643 0.911 0.548", "H 1.651 2.245 -0.129", "H 2.516 0.449 -1.621", "H -0.291 -1.279 -2.239", "H 0.087 0.164 -3.010", "H 1.201 -1.140 -2.767", "H -0.874 1.254 -2.006", "H 0.452 1.911 -2.591", "H -3.118 3.829 -0.495", "H -3.040 3.335 0.956"], "intermediate 3": ["O -0.201 0.034 -1.919", "Si 0.421 -1.391 -0.811", "O -0.644 -2.331 -1.689", "O 1.944 -1.027 -1.434", "Si -0.271 -0.346 1.178", "Ge -2.179 1.079 0.969", "Ge -0.770 -2.000 2.830", "Ge 1.505 1.000 2.057", "F 1.042 -2.747 0.061", "O 3.176 1.446 -1.326", "O 0.664 2.462 -1.486", "O -2.763 0.150 -2.580", "H -1.180 0.060 -2.133", "H -0.660 -3.257 -1.406", "H 0.108 0.981 -1.741", "H -3.407 0.311 0.424", "H -2.578 1.655 2.346", "H -1.915 2.270 0.023", "H 0.506 -2.728 3.307", "H -1.438 -1.371 4.074", "H -1.737 -3.072 2.277", "H 1.343 1.199 3.581", "H 2.882 0.342 1.816", "H 1.535 2.402 1.410", "H 2.630 -1.623 -1.097", "H 3.548 1.523 -0.434", "H 2.780 0.542 -1.355", "H 0.363 2.740 -0.606", "H 1.625 2.245 -1.374", "H -3.330 0.041 -1.799", "H -3.001 -0.590 -3.162"], "saddle 5": ["O -0.536 -3.040 0.267", "Si -1.490 -1.807 -0.256", "O -1.767 -1.608 -1.864", "O -1.686 -0.500 0.730", "Si 1.234 -0.548 -0.996", "Ge 1.169 1.518 -2.229", "Ge 2.556 -1.844 -2.538", "Ge 2.948 -0.024 0.608", "F -2.923 -2.514 0.099", "O -3.532 0.217 2.316", "O -0.319 1.766 1.258", "O -2.410 2.350 2.901", "H 0.416 -2.892 0.164", "H -1.057 -1.182 -2.368", "H -3.112 1.154 2.622", "H 2.534 2.091 -2.709", "H 0.300 1.401 -3.513", "H 0.517 2.678 -1.419", "H 2.945 -3.231 -1.952", "H 3.899 -1.221 -3.019", "H 1.775 -2.169 -3.844", "H 2.453 0.961 1.710", "H 4.245 0.629 0.051", "H 3.424 -1.279 1.392", "H -0.183 2.328 0.476", "H -2.853 -0.162 1.638", "H -4.365 0.390 1.842", "H -1.043 0.250 0.800", "H 0.571 1.641 1.632", "H -1.578 2.250 2.370", "H -2.133 2.396 3.831"]}, "run_times": ["search by a learned potential (OrbMol-v2) plus a model of solvation (31 atoms): 877 s on 32 vCPUs (AMD EPYC).", "convergence of saddles, with the descents to their ends, by B3LYP-D4 in C-PCM water, in PySCF, 5 runs (31 atoms): 1,202 to 2,101 s each on 16 vCPUs (AMD EPYC, Intel Xeon).", "relaxation of the lowest candidates by B3LYP-D4 in C-PCM water, in PySCF, 5 runs (31 atoms): 998 to 1,189 s each on 16 vCPUs (AMD EPYC, Intel Xeon).", "vibrations by B3LYP-D4 in C-PCM water, in PySCF, 10 runs (31 atoms): 980 to 2,682 s each on 32 vCPUs (AMD EPYC, Intel Xeon).", "search by a learned potential (OrbMol-v2) plus a model of solvation, 3 runs (11 to 20 atoms): 114 to 279 s each on 16 vCPUs (AMD EPYC, Intel Xeon).", "relaxation of the lowest candidates by B3LYP-D4 in C-PCM water, in PySCF (20 atoms): 371 s on 8 vCPUs (AMD EPYC).", "vibrations by B3LYP-D4 in C-PCM water, in PySCF, 2 runs (14 to 20 atoms): 179 to 698 s each on 16 vCPUs (AMD EPYC).", "relaxation of the lowest candidates by B3LYP-D4 in C-PCM water, in PySCF, 4 runs (2 to 14 atoms): 12 to 132 s each on 4 vCPUs (AMD EPYC).", "vibrations by B3LYP-D4 in C-PCM water, in PySCF, 3 runs (2 to 11 atoms): 7 to 113 s each on 4 vCPUs (AMD EPYC).", "search by a learned potential (OrbMol-v2) plus a model of solvation, 2 runs (2 to 8 atoms): 11 to 142 s each on 4 vCPUs (AMD EPYC).", "def2-TZVPD single points in PySCF, in four functionals in SMD water, and in ωB97M-V also in C-PCM and a vacuum, 10 runs (31 atoms): 945 to 1,383 s each on 8 vCPUs (AMD EPYC, Intel Xeon).", "def2-TZVPD single points in PySCF, in four functionals in SMD water, and in ωB97M-V also in C-PCM and a vacuum, 5 runs (2 to 20 atoms): 11 to 623 s each on 4 vCPUs (AMD EPYC)."]}